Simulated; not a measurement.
{"material": "amorphous SiO₂/largely crystalline HfO₂ with an oxide layer of Nb, at 10.9×10¹⁴ cations/cm²", "family": "thinner and thicker dipole layers between amorphous silica and largely crystalline hafnia", "design": {"dopant": "Nb", "codopant": null, "share": 50, "cations": 12}, "added_cations_1e14_per_cm2": {"Nb": 10.88}, "method": "Learned potentials made this structure. NEP89 quenched the two films, and PET-MAD relaxed them, and then, with every mass set to 25 u, melted the middle of the stack at 5000 K, held it at 3200 K for 4.5 ps, cooled it to 1400 K in 9 ps and then to 100 K, and relaxed it. r²SCAN at 500 eV (PAW, Γ point, dipole correction) then relaxed it for up to 12 steps, towards 0.12 eV/Å. Atoms tagged 0 stayed where the potentials put them, and those tagged 2 moved as one body. The undoped stacks' and crystalline oxides' values were calculated beforehand in the DFT code, with the same PAW files. A threshold shift is the vacuum step of a blank, which is the same stack with a layer of HfO₂, less this stack's. The blank's layer has as many cations as this one. What HSE06 adds to the blank is taken from a blank with eight. No cell was tested for whether bonds still join the silica to the hafnia.", "check_against_measurements": "At this dose the method failed its check. With La, Al and Y, mean shifts from the blank were 0.37 V off, where predicting no shift gives 0.29, though the three came out in the measured order. From the stack with no layer, which wasn't the check's zero, they were 0.20 V off. The measured values were interpolated or scaled from other doses, and the other elements and quantities are unchecked at this one. No measured shift was compared for Nb.", "limits": "There is no silicon channel, gate metal or fixed charge, and the layer was put at the interface by hand. The potentials have no explicit long-range electrostatics. PET-MAD's energies favour large dipoles more than r²SCAN's do, so it probably exaggerates differences between layers. The slab's free faces can set its gap. The melt's height is fixed by an assumed volume for each oxide, which the added thickness mostly repeats.", "note": "This is one small glass. Its step scatters from glass to glass by 0.6 to 1.2 V, depending on the layer, so only the mean of many is a prediction. A state's shares are as the DFT code divides it among the atoms, and another division would give other shares.", "zero_of_the_shifts": "The blank only adds HfO₂ to HfO₂, which should shift nothing, yet its vacuum step lies 0.41 ± 0.05 V from that of the stack with no layer, for an unknown cause. So the zero of these shifts is unsure by about that much, and those from the blank were mostly more negative than the measured ones.", "threshold_shift_of_all_cells_V": {"mean": -0.447, "standard_error": 0.063, "cells": 127, "mean_from_the_stack_with_no_layer": -0.03}, "r2SCAN": {"vacuum_step_hafnia_less_silica_eV": -0.957, "slab_gap_eV": 2.777, "highest_filled_state_shares": {"Si": 0.0, "O": 0.95, "Hf": 0.05, "Nb": 0.0}, "lowest_empty_state_shares": {"Si": 0.01, "O": 0.31, "Hf": 0.0, "Nb": 0.68}, "threshold_shift_V": -1.036, "largest_force_left_eV_per_angstrom": 0.117, "dopants": {"Nb": {"effective_coordination_number": 5.07, "oxygen_bond_angstrom": 1.94, "share_of_its_oxygens_on_Si": 0.21, "share_of_its_oxygens_on_Hf": 0.26}}, "Si_O_Si_bridges": 44, "oxygens_on_one_Si": 8, "O_O_bonds": 0}, "structure_from_the_learned_potentials": {"cell_angstrom": [10.5, 10.5, 32.0], "elements": "Si Si Si O O Si O Si O O O O O Si O Si O Si O O O Si O O Si O O O O O Si Si Si O Si Si O Si O O O O Si O Si O O O O O Si Si O O O Si Si O O O Si O O Si O O O O O O O O O O Hf O Hf Hf Hf O O Hf O O O O O O Hf Hf O Hf Hf O O Hf Hf O O Hf Hf Hf O O O Hf O Hf O Hf Hf O O O O O Hf O O Hf O O O O O O O O O O Hf O O O O O Hf O O Hf O O O Hf O O Nb O O Nb O O O O O O O O O O O O O Nb Nb Nb Nb O O Nb O O Nb O O O O Nb O O Nb Nb O Nb O O", "tags": "011111111000010101011101111100100011001111100111110000000001000010010111211122221121122112212122121221212111221211121122111121211211222121222221111111111111111111111111111111111111111111", "positions_angstrom": [[6.223, 4.49, 6.839], [6.309, 4.605, 9.836], [8.23, 2.594, 11.003], [2.984, 1.382, 13.086], [10.079, 7.016, 13.187], [1.284, 5.575, 10.949], [1.158, 4.706, 9.621], [9.329, 8.242, 12.391], [0.598, 4.787, 12.17], [4.187, 0.811, 6.188], [7.568, 8.087, 6.29], [6.368, 3.982, 8.366], [7.666, 4.291, 6.091], [4.716, 6.104, 14.205], [9.73, 7.758, 7.771], [4.403, 0.889, 12.372], [4.166, 2.169, 8.382], [7.101, 2.107, 13.711], [9.373, 4.705, 8.025], [8.292, 2.43, 12.627], [4.568, 9.796, 12.673], [3.988, 8.369, 12.251], [4.89, 8.663, 6.643], [8.723, 9.229, 13.529], [9.0, 10.387, 14.617], [6.968, 6.018, 10.208], [8.209, 7.681, 11.373], [6.527, 9.299, 10.701], [3.679, 10.112, 8.482], [10.27, 10.38, 7.498], [7.28, 10.349, 9.713], [9.988, 9.17, 8.512], [6.169, 7.696, 7.099], [6.127, 0.39, 8.664], [6.861, 7.677, 10.339], [4.351, 5.73, 11.429], [9.416, 6.224, 5.741], [9.2, 7.764, 6.236], [9.511, 3.277, 10.265], [2.776, 5.902, 11.4], [3.972, 7.48, 13.625], [10.482, 9.159, 11.635], [1.144, 8.523, 10.686], [8.571, 9.499, 9.189], [10.389, 3.931, 9.038], [4.954, 7.331, 11.281], [7.956, 1.121, 10.429], [6.922, 3.498, 10.809], [0.644, 6.988, 10.582], [7.704, 0.886, 14.619], [9.216, 4.729, 6.395], [3.746, 9.859, 6.862], [6.428, 7.874, 8.722], [5.076, 3.48, 6.233], [2.205, 9.547, 6.321], [0.645, 10.102, 6.165], [0.906, 2.618, 6.496], [0.977, 9.071, 9.132], [0.717, 1.18, 5.693], [4.737, 4.798, 10.205], [3.995, 2.358, 6.762], [5.842, 6.102, 6.8], [2.51, 2.918, 6.37], [4.596, 0.791, 9.144], [4.387, 1.031, 10.742], [0.59, 2.769, 8.116], [10.373, 3.712, 5.819], [2.607, 8.649, 11.404], [10.183, 8.895, 5.47], [2.521, 3.441, 20.53], [5.689, 1.662, 13.012], [4.768, 5.148, 12.864], [9.717, 4.67, 24.708], [6.874, 3.348, 14.737], [7.996, 4.779, 21.221], [2.636, 5.906, 20.953], [0.968, 0.535, 25.001], [6.217, 8.443, 26.098], [2.713, 3.197, 26.1], [6.217, 9.917, 24.708], [6.23, 3.325, 20.642], [9.719, 2.167, 22.392], [6.216, 1.945, 24.515], [8.059, 2.113, 19.063], [2.726, 8.744, 20.904], [4.465, 1.9, 26.473], [0.966, 1.905, 26.473], [6.218, 0.564, 20.94], [6.215, 2.052, 22.353], [9.716, 3.199, 26.1], [2.718, 9.92, 24.714], [9.698, 7.464, 22.388], [6.213, 3.195, 26.1], [9.82, 8.795, 20.833], [0.967, 7.153, 26.474], [9.72, 8.448, 26.102], [4.397, 9.954, 21.234], [2.717, 1.947, 24.514], [7.831, 8.582, 22.328], [4.466, 0.533, 25.0], [4.464, 5.782, 24.993], [8.173, 10.097, 20.978], [6.22, 7.193, 24.511], [4.415, 6.052, 22.81], [7.962, 1.9, 26.471], [1.015, 9.957, 21.166], [2.761, 0.76, 20.966], [2.687, 2.162, 22.384], [7.967, 7.15, 26.467], [0.966, 5.786, 24.997], [6.164, 7.391, 22.374], [0.962, 4.347, 26.526], [7.921, 3.307, 22.606], [0.967, 3.347, 22.549], [9.667, 3.46, 20.722], [4.465, 4.341, 26.521], [0.845, 4.808, 21.106], [9.661, 6.011, 20.968], [9.722, 1.949, 24.516], [2.717, 8.446, 26.1], [0.99, 0.799, 22.856], [0.673, 2.159, 18.278], [4.109, 9.543, 18.533], [8.003, 0.8, 22.796], [7.965, 4.343, 26.522], [7.902, 4.544, 19.116], [9.719, 9.92, 24.713], [7.974, 6.1, 22.887], [0.968, 8.574, 22.696], [6.216, 4.667, 24.708], [2.681, 7.383, 22.408], [7.344, 7.371, 18.67], [4.468, 7.148, 26.466], [2.715, 7.197, 24.513], [9.727, 7.199, 24.514], [4.481, 0.815, 22.867], [7.965, 5.782, 24.995], [9.826, 0.789, 20.945], [2.713, 4.669, 24.711], [7.966, 0.532, 25.0], [4.469, 9.59, 26.525], [7.965, 9.592, 26.526], [0.969, 9.595, 26.53], [4.415, 4.856, 21.015], [6.205, 1.852, 17.544], [1.331, 10.037, 18.946], [9.557, 3.298, 18.388], [4.412, 3.324, 22.374], [6.13, 4.711, 17.101], [6.416, 3.386, 18.694], [4.54, 4.054, 18.94], [8.925, 4.801, 14.247], [0.922, 6.062, 22.835], [6.285, 6.106, 14.65], [8.897, 4.252, 16.877], [4.952, 7.285, 16.895], [1.017, 3.43, 14.452], [2.186, 1.105, 15.967], [10.201, 7.787, 17.797], [8.375, 10.03, 18.897], [4.498, 8.596, 22.721], [6.685, 9.354, 17.215], [5.762, 8.528, 20.481], [5.52, 8.11, 18.509], [2.232, 3.155, 18.619], [1.537, 1.667, 14.396], [7.472, 4.956, 15.626], [8.234, 6.81, 16.107], [2.753, 4.182, 17.184], [0.101, 5.311, 13.928], [2.472, 6.609, 17.864], [6.228, 5.833, 21.067], [2.593, 10.405, 17.764], [10.424, 0.643, 14.25], [8.954, 9.784, 16.138], [0.594, 4.511, 18.944], [2.054, 9.012, 16.401], [1.247, 7.401, 16.838], [3.276, 1.603, 18.298], [9.156, 1.766, 16.931], [4.185, 5.545, 17.422], [8.338, 8.159, 17.319], [4.657, 6.483, 19.137], [7.798, 0.716, 17.539], [3.892, 5.503, 15.435], [0.916, 6.226, 15.4]]}, "structure_after_r2SCAN": {"cell_angstrom": [10.5, 10.5, 32.0], "elements": "Si Si Si O O Si O Si O O O O O Si O Si O Si O O O Si O O Si O O O O O Si Si Si O Si Si O Si O O O O Si O Si O O O O O Si Si O O O Si Si O O O Si O O Si O O O O O O O O O O Hf O Hf Hf Hf O O Hf O O O O O O Hf Hf O Hf Hf O O Hf Hf O O Hf Hf Hf O O O Hf O Hf O Hf Hf O O O O O Hf O O Hf O O O O O O O O O O Hf O O O O O Hf O O Hf O O O Hf O O Nb O O Nb O O O O O O O O O O O O O Nb Nb Nb Nb O O Nb O O Nb O O O O Nb O O Nb Nb O Nb O O", "tags": "011111111000010101011101111100100011001111100111110000000001000010010111211122221121122112212122121221212111221211121122111121211211222121222221111111111111111111111111111111111111111111", "positions_angstrom": [[6.223, 4.49, 6.839], [6.293, 4.612, 9.83], [8.216, 2.602, 10.987], [2.938, 1.44, 13.006], [10.054, 7.089, 13.157], [1.274, 5.628, 10.909], [1.14, 4.752, 9.586], [9.299, 8.289, 12.344], [0.616, 4.847, 12.141], [4.187, 0.811, 6.188], [7.568, 8.087, 6.29], [6.368, 3.982, 8.366], [7.666, 4.291, 6.091], [4.69, 6.162, 14.106], [9.73, 7.758, 7.771], [4.368, 0.931, 12.349], [4.166, 2.169, 8.382], [7.05, 2.161, 13.674], [9.373, 4.705, 8.025], [8.26, 2.443, 12.608], [4.544, 9.843, 12.658], [3.979, 8.423, 12.2], [4.89, 8.663, 6.643], [8.631, 9.293, 13.432], [8.941, 10.443, 14.515], [6.938, 6.022, 10.225], [8.208, 7.698, 11.32], [6.518, 9.314, 10.695], [3.679, 10.112, 8.482], [10.27, 10.38, 7.498], [7.283, 10.354, 9.709], [9.988, 9.17, 8.512], [6.169, 7.696, 7.099], [6.127, 0.39, 8.664], [6.832, 7.684, 10.337], [4.339, 5.78, 11.35], [9.416, 6.224, 5.741], [9.2, 7.764, 6.236], [9.511, 3.284, 10.268], [2.772, 5.983, 11.299], [3.928, 7.52, 13.551], [10.465, 9.214, 11.616], [1.127, 8.561, 10.686], [8.571, 9.499, 9.189], [10.389, 3.931, 9.038], [4.953, 7.382, 11.227], [7.966, 1.125, 10.418], [6.9, 3.494, 10.791], [0.603, 7.035, 10.594], [7.633, 0.935, 14.597], [9.216, 4.729, 6.395], [3.746, 9.859, 6.862], [6.428, 7.874, 8.722], [5.076, 3.48, 6.233], [2.205, 9.547, 6.321], [0.645, 10.102, 6.165], [0.906, 2.618, 6.496], [0.977, 9.071, 9.132], [0.717, 1.18, 5.693], [4.714, 4.815, 10.147], [3.995, 2.358, 6.762], [5.842, 6.102, 6.8], [2.51, 2.918, 6.37], [4.596, 0.791, 9.144], [4.375, 1.051, 10.725], [0.59, 2.769, 8.116], [10.373, 3.712, 5.819], [2.596, 8.706, 11.371], [10.183, 8.895, 5.47], [2.41, 3.529, 20.344], [5.643, 1.71, 12.984], [4.74, 5.19, 12.782], [9.561, 4.773, 24.482], [6.814, 3.419, 14.665], [7.862, 4.87, 21.004], [2.501, 5.996, 20.733], [0.812, 0.638, 24.775], [6.061, 8.547, 25.872], [2.557, 3.3, 25.874], [6.061, 10.02, 24.483], [6.044, 3.395, 20.421], [9.576, 2.248, 22.165], [6.06, 2.048, 24.289], [7.911, 2.174, 18.88], [2.578, 8.825, 20.675], [4.309, 2.003, 26.247], [0.811, 2.008, 26.247], [6.068, 0.664, 20.715], [6.059, 2.139, 22.135], [9.56, 3.302, 25.874], [2.562, 10.023, 24.488], [9.555, 7.549, 22.165], [6.058, 3.299, 25.874], [9.668, 8.879, 20.621], [0.811, 7.256, 26.248], [9.564, 8.551, 25.876], [4.253, 10.04, 20.993], [2.561, 2.051, 24.289], [7.697, 8.673, 22.142], [4.31, 0.636, 24.774], [4.308, 5.885, 24.768], [8.011, 10.176, 20.785], [6.064, 7.297, 24.285], [4.272, 6.15, 22.584], [7.806, 2.004, 26.245], [0.865, 10.043, 20.954], [2.613, 0.853, 20.744], [2.545, 2.249, 22.167], [7.812, 7.254, 26.241], [0.81, 5.89, 24.771], [6.028, 7.486, 22.154], [0.807, 4.45, 26.301], [7.775, 3.392, 22.367], [0.815, 3.439, 22.327], [9.532, 3.535, 20.481], [4.309, 4.445, 26.295], [0.718, 4.904, 20.897], [9.522, 6.089, 20.743], [9.567, 2.053, 24.291], [2.561, 8.549, 25.874], [0.84, 0.896, 22.628], [0.555, 2.222, 18.152], [4.034, 9.669, 18.431], [7.852, 0.889, 22.57], [7.809, 4.446, 26.297], [7.748, 4.608, 18.909], [9.563, 10.023, 24.487], [7.84, 6.19, 22.659], [0.825, 8.667, 22.475], [6.06, 4.77, 24.482], [2.541, 7.481, 22.181], [7.234, 7.453, 18.494], [4.312, 7.252, 26.241], [2.559, 7.3, 24.287], [9.571, 7.302, 24.288], [4.328, 0.903, 22.632], [7.809, 5.885, 24.77], [9.672, 0.87, 20.725], [2.557, 4.773, 24.486], [7.81, 0.635, 24.774], [4.313, 9.693, 26.299], [7.809, 9.695, 26.3], [0.813, 9.699, 26.304], [4.281, 4.94, 20.825], [6.09, 1.929, 17.326], [1.214, 10.118, 18.74], [9.459, 3.347, 18.238], [4.272, 3.418, 22.184], [6.016, 4.787, 16.936], [6.285, 3.45, 18.494], [4.378, 4.149, 18.729], [8.835, 4.881, 14.098], [0.777, 6.158, 22.606], [6.248, 6.223, 14.539], [8.817, 4.359, 16.738], [4.81, 7.398, 16.714], [0.912, 3.475, 14.374], [2.08, 1.16, 15.825], [10.123, 7.87, 17.716], [8.243, 10.115, 18.701], [4.355, 8.689, 22.479], [6.6, 9.421, 17.008], [5.688, 8.627, 20.284], [5.418, 8.216, 18.307], [2.126, 3.251, 18.44], [1.452, 1.728, 14.262], [7.424, 5.049, 15.512], [8.212, 6.896, 15.964], [2.603, 4.279, 16.997], [0.04, 5.365, 13.875], [2.378, 6.663, 17.765], [6.095, 5.905, 20.869], [2.508, 10.483, 17.602], [10.345, 0.7, 14.11], [8.946, 9.838, 16.027], [0.49, 4.594, 18.742], [2.01, 9.059, 16.265], [1.16, 7.483, 16.753], [3.161, 1.699, 18.098], [9.062, 1.868, 16.772], [4.063, 5.621, 17.264], [8.277, 8.239, 17.19], [4.591, 6.581, 18.955], [7.688, 0.797, 17.337], [3.851, 5.53, 15.304], [0.855, 6.273, 15.342]]}, "run_times": ["melt and quench of 2 cells with the learned potential PET-MAD, 64 runs (186 atoms): 3,165 to 6,610 s each on 4 vCPUs (AMD EPYC, Intel Xeon).", "r²SCAN relaxation, 128 runs (186 atoms): 113 to 1,153 s each on 16 vCPUs (AMD EPYC, Intel Xeon).", "HSE06 single point, 4 runs (186 atoms): 591 to 1,228 s each on 16 vCPUs (AMD EPYC, Intel Xeon)."]}